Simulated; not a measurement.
{"formula": "Sr2Pt3Al4Ge", "space_group": "P-4m2", "property": "optical response and colour of a metal", "method": {"name": "r²SCAN", "program": "dft", "known_error": "In our tests on 21 metals, its reflectance near 633 nm missed the measured one by 4 percentage points in the median, but by 19 to 28 in copper, TiN and AuAl₂, and in an earlier test by 38 in VN."}, "notes": ["The spectrum is that of independent particles, without local fields or spin–orbit coupling. The free electrons' damping isn't calculated, but taken as 0.1 eV. The transitions between bands are smeared by 0.1 eV, and their lifetimes, which would smooth peaks and dips, are left out.", "A reflectance is a flat surface's at normal incidence, and the colour is that of its mirror reflection in daylight. They and ε are means over polarisations. The film is free-standing and has that mean ε, and the sunlight is AM1.5G. The sphere is far smaller than the wavelength, and a value for a range is a mean over photon energy.", "The lowest plasmon is taken as the first energy at which ε₁ rises through zero with an ε₂ under 2, or under 5 if that zero is sharp. The strongest peak of energy loss can lie far higher. Over 8 eV ε₁ often grazes zero, so the plasmon can be many eV wide, and another zero could have counted. Its energy hasn't been tested against measurement."], "structure": {"cell": {"a": 4.381, "c": 10.419}, "sites": [["Sr", "2g", 0, 0.5, 0.2464], ["Pt", "1a", 0, 0, 0], ["Pt", "2g", 0, 0.5, 0.6248], ["Al", "1c", 0.5, 0.5, 0.5], ["Al", "1d", 0, 0, 0.5], ["Al", "2g", 0, 0.5, 0.8673], ["Ge", "1b", 0.5, 0.5, 0]], "relaxed_in": "r²SCAN", "starting_structure": "a calculated one from the Alexandria database"}, "values": {"unscreened_plasma_energy_of_free_electrons_eV": 4.73, "least_unscreened_plasma_energy_over_polarisations_eV": 2.13, "polarisation_of_plasmon_and_onset": "across c", "lowest_plasmon_eV": 14.05, "interband_onset_eV": null, "reflectance_percent": {"450 nm": 58, "550 nm": 69, "633 nm": 67, "650 nm": 67}, "permittivity_at_633_nm": {"ε1": -11, "ε2": 20}, "interband_ε2": {"0.5 eV": 68, "0.75 eV": 37, "1 eV": 33, "1.25 eV": 30, "1.5 eV": 24, "2 eV": 19, "3 eV": 5.7, "5 eV": 6.1}, "plasmonic_quality_−ε1/ε2_at_633_nm": 0.54, "colour_CIELAB": {"L*": 86, "a*": -4, "b*": 9, "C*": 10}, "sunlight_absorbed_by_an_opaque_piece_percent": 33, "daylight_through_a_10_nm_film_percent": 27, "width_of_hyperbolic_range_eV": 0.0, "absorption_of_a_small_sphere_in_water_um2_per_um3": {"400 to 700 nm": 26, "700 to 1350 nm": 4.4}, "mean_interband_ε2_from_800_to_2500_nm": 35}, "ground_state": {"method": "r²SCAN", "program": "dft", "energy_above_hull_meV_per_atom": 87, "magnetic_order": "none"}, "notes_on_the_results": {"notes": ["The free electrons' plasma energy is 4.73 eV (5.6 across c and 2.1 along c). The plasmon is given for light polarised across c, where the crystal conducts best. With the transitions between bands, the lowest plasmon lies at 14.05 eV, where that polarisation's ε₁ rises through zero and ε₂, with the free electrons' part, is 0.99.", "Up to 8 eV, the mean ε₂ of the transitions between bands has a local peak of 7.5 at 3.6 eV. For light polarised across c, the ε₂ of the transitions between bands is already over 1 at 0.3 eV, the lowest energy that is looked at, so no onset is given. A clear window, in which it stays under 1 just above the plasmon, is looked for only where the plasmon lies under 5 eV.", "At 633 nm, depending on the polarisation, it reflects 69% across c and 64% along c, a contrast of 5 points.", "Between 0.5 and 5 eV, a small sphere of it in water absorbs with its most prominent peak at 3.00 eV, where its cross-section for each volume is 54 μm² per μm³ and ε is −2.0 + 4.7i for the polarisation that absorbs most. By 5 eV that cross-section has risen further, to 77. The sphere's plasmon needs ε₁ near −3.5 and a small ε₂.", "From 3.14 eV to 4.27 eV, ε₁ is negative for one polarisation and positive for another, and that is the widest of several such stretches. But to count as hyperbolic it has to be larger in size than ε₂ in both, and no such range is 0.05 eV wide. Within that stretch it comes nearest at 3.27 eV, where ε is −1.6 + 7.0i across c and 1.4 + 5.9i along c."]}, "run_times": {"this_property": ["r²SCAN single point with independent-particle optics (10 atoms, 294 k-points, 147-point k-mesh for the optics, 137 bands, k·p interpolation between the k-points): 91 s on 4 vCPUs (AMD EPYC)."]}}